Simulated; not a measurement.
{"formula": "Mg2AgAu", "space_group": "Fm-3m", "property": "plasma frequency and Fermi velocity", "method": {"name": "r²SCAN", "program": "The DFT code and BoltzTraP2 26.3.1", "known_error": "In our tests on 28 metals, its plasma frequencies missed the measured ones by 13% in the median and were mostly too high, most of all in the magnets Fe and FeSn, at 1.7 and 2.6 times the measured."}, "notes": ["BoltzTraP2 interpolated the bands from 104 irreducible k-points. The sums over the Fermi surface are at 300 K, without spin–orbit coupling. The plasma frequency is Drude's, unscreened. All electrons are taken to have one mean free path λ, which isn't calculated. Correlations that make electrons heavier are left out."], "values": {"plasma_frequency_eV": 8.37, "rms_fermi_velocity_1e5_m_per_s": 13.6, "resistivity_times_mean_free_path_1e-16_ohm_m2": 9.64}, "structure": {"cell": {"a": 6.561}, "sites": [["Mg", "8c", 0.25, 0.25, 0.25], ["Ag", "4a", 0, 0, 0], ["Au", "4b", 0.5, 0.5, 0.5]], "relaxed_in": "r²SCAN", "starting_structure": "a calculated one from the Open Quantum Materials Database"}, "ground_state": {"method": "r²SCAN", "program": "dft", "energy_above_hull_meV_per_atom": 0, "magnetic_order": "none"}, "notes_on_the_results": {"notes": ["On their own k-mesh, these sums have 0.26 states per eV and atom at the Fermi level."]}, "run_times": {"this_property": ["r²SCAN single point with band energies, 3 runs (4 atoms, 9×9×9 k-mesh): from 8 s (bands at 45 k-points) to 12 s (bands at 320 k-points) on 4 vCPUs (AMD EPYC), summing to 30 s.", "BoltzTraP2, band interpolation and Boltzmann transport, 2 runs (4 atoms, 4 bands): 13 s (45 irreducible k-points) and 14 s (104 irreducible k-points) on 4 vCPUs (AMD EPYC).", "Together these used 3.8 vCPU-minutes."]}}